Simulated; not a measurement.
{"series": "Ions by the loss of OMe from GeClₙ(OMe), in the gas", "what_changes": "the number of Cl ligands, n", "about": "These values are gathered from the members' own records, and the series may have further members that aren't given here. A pair of members is compared in the methods that have both. The methods disagree on it if two put it in opposite orders, each by more than any stated margin, and it's otherwise too close to tell if one is within that margin. Signs are counted likewise. A percentage is null where the mean size is within the margin. Agreement between methods doesn't show that they're right.", "quantities": [{"quantity": "the threshold at 0 K of dissociative attachment, with the electron on what is lost, in eV", "methods_and_checks": ["A threshold is the least energy that an electron has to bring for the parts at rest, with no barrier or resonance calculated, and a negative one means that the step gives out energy. Single points in PySCF, in a triple-zeta basis with diffuse functions (quadruple zeta for CCSD(T)), on ωB97X-D3(BJ) structures, with a shared spin–orbit shift and, unless the value is vertical, zero-point energy. A member may never have been made. Each ion has the lowest form that any start reached. Other isomers weren't searched for, and may lie lower. Thresholds of attachment aren't checked against measurements."], "members": [{"member": "e⁻ + Ge(OMe) → Ge + OCH3⁻", "note": "One determinant may give only part of the spin–orbit lowering of the free Ge, so thresholds that produce it may be too high.", "ωB97M-V": 2.16, "PBE0-D3(BJ)": 2.17, "r²SCAN-D4": 2.21, "B2GP-PLYP-D3(BJ)": 2.24, "CCSD(T)": 2.16}, {"member": "e⁻ + GeCl(OMe) → GeCl + OCH3⁻", "ωB97M-V": 2.41, "PBE0-D3(BJ)": 2.37, "r²SCAN-D4": 2.38, "B2GP-PLYP-D3(BJ)": 2.48, "CCSD(T)": 2.46}, {"member": "e⁻ + GeCl2(OMe) → GeCl2 + OCH3⁻", "ωB97M-V": 0.12, "PBE0-D3(BJ)": 0.24, "r²SCAN-D4": 0.31, "B2GP-PLYP-D3(BJ)": 0.25, "CCSD(T)": 0.21}, {"member": "e⁻ + GeCl3(OMe) → GeCl3 + OCH3⁻", "ωB97M-V": 2.11, "PBE0-D3(BJ)": 2.02, "r²SCAN-D4": 1.96, "B2GP-PLYP-D3(BJ)": 2.2, "CCSD(T)": 2.28}], "agreement": {"margin": 0.05, "all methods": {"on_each_member's_sign": {"agree": 4, "disagree": 0}, "on_each_pair's_order": {"agree": 5, "disagree": 1}}, "PBE0-D3(BJ) against ωB97M-V": {"on_each_member's_sign": {"agree": 4, "disagree": 0}, "on_each_pair's_order": {"agree": 5, "disagree": 0, "too_close_to_tell": 1}, "mean_difference": 0.0, "mean_absolute_difference_as_percent_of_the_mean_size": 3.8, "mean_absolute_difference_in_changes_between_members_as_percent_of_their_mean_size": 9.8}, "r²SCAN-D4 against ωB97M-V": {"on_each_member's_sign": {"agree": 4, "disagree": 0}, "on_each_pair's_order": {"agree": 5, "disagree": 0, "too_close_to_tell": 1}, "mean_difference": 0.015, "mean_absolute_difference_as_percent_of_the_mean_size": 6.2, "mean_absolute_difference_in_changes_between_members_as_percent_of_their_mean_size": 15.9}, "B2GP-PLYP-D3(BJ) against ωB97M-V": {"on_each_member's_sign": {"agree": 4, "disagree": 0}, "on_each_pair's_order": {"agree": 5, "disagree": 0, "too_close_to_tell": 1}, "mean_difference": 0.0925, "mean_absolute_difference_as_percent_of_the_mean_size": 5.4, "mean_absolute_difference_in_changes_between_members_as_percent_of_their_mean_size": 2.7}, "CCSD(T) against ωB97M-V": {"on_each_member's_sign": {"agree": 4, "disagree": 0}, "on_each_pair's_order": {"agree": 5, "disagree": 0, "too_close_to_tell": 1}, "mean_difference": 0.0775, "mean_absolute_difference_as_percent_of_the_mean_size": 4.6, "mean_absolute_difference_in_changes_between_members_as_percent_of_their_mean_size": 7.9}}}, {"quantity": "the threshold at 0 K of dissociative ionisation, in eV", "methods_and_checks": ["A threshold is the least energy that an electron has to bring for the parts at rest, with no barrier or resonance calculated, and a negative one means that the step gives out energy. Single points in PySCF, in a triple-zeta basis with diffuse functions (quadruple zeta for CCSD(T)), on ωB97X-D3(BJ) structures, with a shared spin–orbit shift and, unless the value is vertical, zero-point energy. A member may never have been made. Each ion has the lowest form that any start reached. Other isomers weren't searched for, and may lie lower. The check that follows covers only the members that are marked as within it. On 16 measured thresholds of dissociative ionisation (of halomethanes, three hydrides and three carbonyls), ωB97M-V is off by a mean of 0.25 eV (2.1%), which passes the limit of 3% that was set beforehand, as do its trends."], "members": [{"member": "e⁻ + Ge(OMe) → Ge⁺ + OCH3 + 2 e⁻", "ωB97M-V": 11.28, "PBE0-D3(BJ)": 11.37, "r²SCAN-D4": 11.55, "B2GP-PLYP-D3(BJ)": 11.46, "CCSD(T)": 11.5}, {"member": "e⁻ + GeCl(OMe) → GeCl⁺ + OCH3 + 2 e⁻", "ωB97M-V": 11.18, "PBE0-D3(BJ)": 11.17, "r²SCAN-D4": 11.25, "B2GP-PLYP-D3(BJ)": 11.32, "CCSD(T)": 11.37}, {"member": "e⁻ + GeCl2(OMe) → GeCl2⁺ + OCH3 + 2 e⁻", "ωB97M-V": 11.71, "PBE0-D3(BJ)": 11.64, "r²SCAN-D4": 11.69, "B2GP-PLYP-D3(BJ)": 11.83, "CCSD(T)": 11.91}, {"member": "e⁻ + GeCl3(OMe) → GeCl3⁺ + OCH3 + 2 e⁻", "ωB97M-V": 12.06, "PBE0-D3(BJ)": 11.93, "r²SCAN-D4": 11.94, "B2GP-PLYP-D3(BJ)": 12.16, "CCSD(T)": 12.26}], "agreement": {"margin": 0.05, "all methods": {"on_each_member's_sign": {"agree": 4, "disagree": 0}, "on_each_pair's_order": {"agree": 6, "disagree": 0}}, "PBE0-D3(BJ) against ωB97M-V": {"on_each_member's_sign": {"agree": 4, "disagree": 0}, "on_each_pair's_order": {"agree": 6, "disagree": 0}, "mean_difference": -0.03, "mean_absolute_difference_as_percent_of_the_mean_size": 0.6, "mean_absolute_difference_in_changes_between_members_as_percent_of_their_mean_size": 23.5}, "r²SCAN-D4 against ωB97M-V": {"on_each_member's_sign": {"agree": 4, "disagree": 0}, "on_each_pair's_order": {"agree": 6, "disagree": 0}, "mean_difference": 0.05, "mean_absolute_difference_as_percent_of_the_mean_size": 1.0, "mean_absolute_difference_in_changes_between_members_as_percent_of_their_mean_size": 41.0}, "B2GP-PLYP-D3(BJ) against ωB97M-V": {"on_each_member's_sign": {"agree": 4, "disagree": 0}, "on_each_pair's_order": {"agree": 6, "disagree": 0}, "mean_difference": 0.135, "mean_absolute_difference_as_percent_of_the_mean_size": 1.2, "mean_absolute_difference_in_changes_between_members_as_percent_of_their_mean_size": 8.5}, "CCSD(T) against ωB97M-V": {"on_each_member's_sign": {"agree": 4, "disagree": 0}, "on_each_pair's_order": {"agree": 6, "disagree": 0}, "mean_difference": 0.202, "mean_absolute_difference_as_percent_of_the_mean_size": 1.8, "mean_absolute_difference_in_changes_between_members_as_percent_of_their_mean_size": 2.9}}}, {"quantity": "the threshold at 0 K of dissociative attachment, with the electron on what remains, in eV", "methods_and_checks": ["A threshold is the least energy that an electron has to bring for the parts at rest, with no barrier or resonance calculated, and a negative one means that the step gives out energy. Single points in PySCF, in a triple-zeta basis with diffuse functions (quadruple zeta for CCSD(T)), on ωB97X-D3(BJ) structures, with a shared spin–orbit shift and, unless the value is vertical, zero-point energy. A member may never have been made. Each ion has the lowest form that any start reached. Other isomers weren't searched for, and may lie lower. Thresholds of attachment aren't checked against measurements."], "members": [{"member": "e⁻ + Ge(OMe) → Ge⁻ + OCH3", "ωB97M-V": 2.46, "PBE0-D3(BJ)": 2.23, "r²SCAN-D4": 2.16, "B2GP-PLYP-D3(BJ)": 2.58, "CCSD(T)": 2.43}, {"member": "e⁻ + GeCl(OMe) → GeCl⁻ + OCH3", "ωB97M-V": 2.65, "PBE0-D3(BJ)": 2.42, "r²SCAN-D4": 2.37, "B2GP-PLYP-D3(BJ)": 2.74, "CCSD(T)": 2.7}, {"member": "e⁻ + GeCl2(OMe) → GeCl2⁻ + OCH3", "ωB97M-V": 0.16, "PBE0-D3(BJ)": 0.14, "r²SCAN-D4": 0.17, "B2GP-PLYP-D3(BJ)": 0.32, "CCSD(T)": 0.32}, {"member": "e⁻ + GeCl3(OMe) → GeCl3⁻ + OCH3", "ωB97M-V": -0.3, "PBE0-D3(BJ)": -0.34, "r²SCAN-D4": -0.37, "B2GP-PLYP-D3(BJ)": -0.11, "CCSD(T)": -0.03}], "agreement": {"margin": 0.05, "all methods": {"on_each_member's_sign": {"agree": 3, "disagree": 0, "too_close_to_tell": 1}, "on_each_pair's_order": {"agree": 6, "disagree": 0}}, "PBE0-D3(BJ) against ωB97M-V": {"on_each_member's_sign": {"agree": 4, "disagree": 0}, "on_each_pair's_order": {"agree": 6, "disagree": 0}, "mean_difference": -0.13, "mean_absolute_difference_as_percent_of_the_mean_size": 9.3, "mean_absolute_difference_in_changes_between_members_as_percent_of_their_mean_size": 7.4}, "r²SCAN-D4 against ωB97M-V": {"on_each_member's_sign": {"agree": 4, "disagree": 0}, "on_each_pair's_order": {"agree": 6, "disagree": 0}, "mean_difference": -0.16, "mean_absolute_difference_as_percent_of_the_mean_size": 11.8, "mean_absolute_difference_in_changes_between_members_as_percent_of_their_mean_size": 10.2}, "B2GP-PLYP-D3(BJ) against ωB97M-V": {"on_each_member's_sign": {"agree": 4, "disagree": 0}, "on_each_pair's_order": {"agree": 6, "disagree": 0}, "mean_difference": 0.14, "mean_absolute_difference_as_percent_of_the_mean_size": 10.1, "mean_absolute_difference_in_changes_between_members_as_percent_of_their_mean_size": 3.0}, "CCSD(T) against ωB97M-V": {"on_each_member's_sign": {"agree": 3, "disagree": 0, "too_close_to_tell": 1}, "on_each_pair's_order": {"agree": 6, "disagree": 0}, "mean_difference": 0.113, "mean_absolute_difference_as_percent_of_the_mean_size": 9.2, "mean_absolute_difference_in_changes_between_members_as_percent_of_their_mean_size": 9.1}}}]}